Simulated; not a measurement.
{"formula": "BaZnSe2", "space_group": "P4_2/m", "property": "relaxed structure and formation energy", "method": {"name": "r²SCAN+rVV10", "program": "dft"}, "notes": ["A learned potential took the relaxation's first steps, and DFT finished it. No distortion of lower symmetry was looked for, except any that an order of spins or orbitals brings, so the crystal may be unstable against one.", "The hull is built from a list of measured and predicted phases of these elements, in the same method. Most of those were relaxed by a learned potential and then loosely by DFT, which in a few left the potential's cell as it was.", "The formation energy is relative to bcc Ba, hcp Zn and trigonal Se.", "The gap in r²SCAN+rVV10 is typically 20 to 30% too narrow, by our tests."], "values": {"formation_energy_eV_per_atom": -1.474, "energy_above_hull_meV_per_atom": 150, "cohesive_energy_eV_per_atom": 3.8, "band_gap_eV": 2.22, "gap_is_direct": false, "least_direct_gap_eV": 2.38, "density_g_per_cm3": 4.3, "volume_Å3_per_atom": 34.83, "magnetic_order": "none", "dimensions_of_bonding": 3, "is_polar": false, "nearest_neighbours_Å": {"Zn–Se": 2.49, "Ba–Se": 3.22}, "neighbours": {"Ba": "6 Se (2 at 3.22 and 4 at 3.34 Å)", "Zn": "4 Se at 2.49 Å and 2 Zn at 2.66 Å [ZnSe₄ tetrahedron, angles 107 to 116°]", "Se": "2 Zn at 2.49 Å (64° apart) and 3 Ba (1 at 3.22 and 2 at 3.34 Å)"}, "shortest_distances_of_other_pairs_Å": {"Ba–Zn": 3.86}, "lowest_mixture_of_other_formulas": [{"formula": "Ba2ZnSe3", "space_group": "Pnma", "share_of_atoms": 0.75, "formation_energy_eV_per_atom": -1.89, "structure_is_from": "the Materials Project"}, {"formula": "ZnSe", "space_group": "F-43m", "share_of_atoms": 0.25, "formation_energy_eV_per_atom": -0.828, "structure_is_from": "the Materials Project"}], "energy_above_that_mixture_meV_per_atom": 150}, "structure": {"cell": {"a": 7.24, "c": 5.315}, "sites": [["Ba", "2c", 0, 0.5, 0], ["Zn", "2e", 0, 0, 0.25], ["Se", "4j", 0.2568, 0.1367, 0]], "relaxed_in": "r²SCAN+rVV10", "before_relaxation": {"source": "a calculated one from the Alexandria database", "space_group": "P4_2/m", "cell": {"a": 7.355, "c": 5.386}, "sites": [["Ba", "2c", 0, 0.5, 0], ["Zn", "2e", 0, 0, 0.25], ["Se", "4j", 0.2558, 0.1384, 0]]}}, "notes_on_the_results": {"notes": ["Through its 6 Se, Ba shares edges with 2 Ba and 4 Zn, and corners with 8 Ba (Ba–Se–Ba 123°) and 4 Zn. Through its 4 Se, Zn shares edges with 4 Ba and 2 Zn, and corners with 4 Ba.", "Another structure of this formula, one built by analogy with a form of BaHgSe₂, in space group Pmc2_1, lies 56 meV per atom below the crystal. That structure has a formation energy of −1.530 eV per atom and 28.8 Å³ per atom, and is listed with 16 atoms in its primitive cell. On its own mesh of k-points, that structure's gap is 1.5 eV in r²SCAN+rVV10.", "No moments survive from a start with parallel spins.", "The band gap is indirect, from M to Γ. The least direct gap lies at Γ."], "on_the_method": {"known_error": "On compounds with a large volume per atom in our tests, it missed measured formation enthalpies by 0.06 eV per atom and volumes by 1.7% on average. Its competing phases and elements may have used any of our builds. Put on one zero, their energies agreed within 0.13 meV per atom in nine of ten, but about one magnetic run in fifty ended in another state."}}, "run_times": {"relaxation_and_ground_state": ["The learned potential PET-MAD, first guess at the structure, which DFT may not use (8 atoms): 8 s on 4 vCPUs (AMD EPYC).", "r²SCAN+rVV10 single point, 2 runs (8 atoms): 6 s (175 k-points) and 7 s (48 k-points, spin-polarised) on 4 vCPUs (AMD EPYC).", "r²SCAN+rVV10 relaxation (8 atoms, 48 k-points, 5 steps): 8 s on 4 vCPUs (AMD EPYC).", "r²SCAN+rVV10 single point with band energies, 2 runs (8 atoms, 48 k-points): 4 s (bands at 6 k-points) and 8 s (bands at 48 k-points) on 4 vCPUs (AMD EPYC).", "Together these used 2.7 vCPU-minutes."]}}